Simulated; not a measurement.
{"formula": "CaUF6", "space_group": "Fm-3m", "property": "orbital make-up of the electronic states", "method": {"name": "r²SCAN+U (U = 1 eV on uranium), with Löwdin's projections of the states", "program": "dft", "known_error": "We haven't tested it with a U on an f shell, and without a U another choice of orbitals often changes a share by 10 to 60% of itself, and typically moves a centre by 0.1 eV, or by 0.3 for an early metal's d and 0.7 for a metal's p."}, "notes": ["The DFT code projects the states on free atoms' orbitals, made orthogonal by Löwdin's method, and our own script averages over energy, so counts and shares are approximate.", "A shell's centre is the mean energy of the middle 80% of its filled states, over all its element's atoms, and its marks are the means around their 10% and 90% points. Its count includes its share of the bonds, so a formally empty shell has one too.", "What a shell has below the lowest energy that is counted, as in the 2s bands of N, O and F, is left out, so its count can be short.", "Energies are from the valence-band top, and states are counted down to −12 eV. A shell may have gaps between its marks, so its centre is a mean and needn't be a level. Weight in a distant band can pull a mark far out, and the centre too.", "The U lowers the filled states of the shell that it acts on and raises the empty ones, so these figures depend on its size.", "In reality the 5f states of U are much changed by spin–orbit coupling and by correlation, which are left out, so their figures are only a rough guide.", "The shares of the highest filled and the lowest empty state are means over any states that are degenerate with them. Those within 0.3 eV can differ, since a flatter band nearby can outweigh that state.", "The rest of the states lies in shells that aren't named, such as most elements' outer s, or in no orbital, as between the atoms. Most metals' empty p shells aren't projected on, so their neighbours' counts and shares take in part of that weight.", "The empty d shell of Ca is projected on for the shares, and not for the counts.", "The d shells of Ca and U are wide enough to take in part of the neighbours' states, so their weight in the filled states can be too high.", "The remaining notes are on the crystal's structure and ground state.", "The ground state's moments on uranium are the spins alone, without the orbital moments that spin–orbit coupling brings. The real moments on uranium, and their order, may be quite different, or they may vanish.", "In our tests on UO₂, CeO₂ and CeF₃, the gap in r²SCAN+U was about 1 to 3 eV too narrow (against the measured gaps in Chen and Kaltsoyannis, J. Phys. Chem. C 126, 11426, 2022; Lukens et al., Chemical Science, 2023; and Itoh et al., Journal of Luminescence, 2009).", "With spin–orbit coupling a gap in r²SCAN+U is usually too narrow, so it needn't be nearer the real one than the gap without.", "r²SCAN+U can choose the wrong magnetic order, or give one to a crystal that really has none."], "caution": "The crystal's structure or ground state is in some doubt; see the notes after the results.", "values": {"filled_shells": {"U 6d": {"electrons_per_atom": 1.1, "centre_eV": -5.58, "lower_mark_eV": -6.3, "upper_mark_eV": -5.1}, "U 5f": {"electrons_per_atom": 2.6, "centre_eV": -1.27, "lower_mark_eV": -5.0, "upper_mark_eV": 0.0}, "F 2p": {"electrons_per_atom": 5.5, "centre_eV": -4.9, "lower_mark_eV": -6.0, "upper_mark_eV": -4.2}}, "shares_within_0.3_eV_of_the_valence_band_top_percent": {"U 5f": 94, "F 2p": 5, "the rest": 1}, "shares_within_0.3_eV_of_the_conduction_band_bottom_percent": {"U 5f": 91, "F 2p": 7, "the rest": 2}, "shares_of_the_highest_filled_state_percent": {"U 5f": 92, "F 2p": 8, "the rest": 1}, "shares_of_the_lowest_empty_state_percent": {"U 5f": 91, "F 2p": 6, "Ca 3d": 1, "the rest": 2}, "other_spins_edge_below_the_valence_band_top_eV": 4.11, "other_spins_edge_above_the_conduction_band_bottom_eV": 0.63, "top_and_bottom_have_opposite_spins": false}, "structure": {"cell": {"a": 8.884}, "sites": [["Ca", "4a", 0, 0, 0], ["U", "4b", 0.5, 0.5, 0.5], ["F", "24e", 0.2536, 0, 0]], "relaxed_in": "r²SCAN+U (U = 1 eV on uranium)", "starting_structure": "a calculated one from the Alexandria database"}, "ground_state": {"method": "r²SCAN+U", "program": "dft", "energy_above_hull_meV_per_atom": 103, "magnetic_order": "ferromagnetic", "kind_of_order_is_decided_in_this_method": false}, "notes_on_the_results": {"notes": ["The remaining notes are on the crystal's structure and ground state.", "The crystal lies 103 meV per atom above another structure of this formula, one from our own calculations in space group Pmn2_1.", "The magnetic order is undecided, since the lowest states are too close to rank with confidence.", "An order of the f orbitals strains the crystal by up to 1.9% and shifts atoms by up to 0.02 Å, which is averaged out in the structure that is given.", "The electrons with a U may settle in several states, and this is the lowest that a search found in this cell. An order of f orbitals can distort a crystal far more here than it really does."]}, "run_times": {"this_property": ["r²SCAN+U single point with density of states, 2 runs (8 atoms, 5×5×5 k-mesh, 11×11×11 k-mesh for the density of states, spin-polarised): 27 to 32 s each on 16 vCPUs (Intel Xeon).", "Of these, the runs added for the analysis of the shells (methods run: r²SCAN+U) used 8.5 vCPU-minutes.", "Of these, the runs added for the analysis of the band edges (methods run: r²SCAN+U) used 7.2 vCPU-minutes.", "A calculation may also rest on runs that weren't added for it."]}}